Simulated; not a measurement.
{"material": "GaN with Sc on 25% of the cation sites, as a (0001) film at +1% biaxial strain", "series": ["GaN with n Sc on cation sites, in a cell of 48 formula units, as a film at +1% strain: the number n changes", "GaN with 12 Sc on cation sites, in a cell of 48 formula units, as a film: the strain changes"], "method": "Plane-wave PAW DFT in our DFT code, with static nuclei, in a neutral periodic cell of 48 formula units, Ga36Sc12N48. Structures were searched with the learned potential PET-MAD, which also proposed the steps, and relaxed on r²SCAN+rVV10's forces at the k-point (¼, ¼, ¼). Values in r²SCAN, PBEsol and LDA are each relaxed again in that functional, on its own lattice, and HSE06's are single points on the r²SCAN+rVV10 structures. Energies, gaps and charges are taken on four k-points that include Γ, after a search for lower electronic states, which also tries spin in the main method, and in the others if the gap is narrow. A gap is between the last filled and the first empty level there, a defect's included. The smooth cutoff is centred at 570 eV, or 510 eV in HSE06. The film is a bulk cell with no surfaces, whose plane is held at this strain from the same composition's stress-free wurtzite phase (positive is tensile). Its height is free. The cations are in one fixed quasi-random arrangement. Coordinations are Hoppe's effective ones, with their weighted bond lengths. The layered structure is the wurtzite's own cell, relaxed with each column's mean buckling held at zero, so it needn't be a minimum. Two cells' levels are lined up by the mean electrostatic potential at their N atoms. There is no vibrational, surface or interface energy.", "known_errors": ["The checks against measurements give mean differences, for r²SCAN+rVV10 unless another method is named. Our marks were set beforehand. A value's is in brackets, and changes between compositions or stresses have to be within 50% of their size, with 80% going the right way.", "The lattice constant a, against AlScN and GaScN films: 0.8% off on 13 values (mark 1%); the changes are 31% off; 9 of 9 go the right way. This met our marks.", "The ratio c/a, against AlScN, AlBN, GaScN and ZnMgO films: 0.9% off on 20 values (mark 1.5%); the changes are 33% off; 12 of 12 go the right way. This met our marks.", "The HSE06 gap, against AlScN, AlBN, AlYN and ZnMgO films: 12% off on 13 values (mark 10%); the changes are 39% off; 7 of 8 go the right way. This missed our marks.", "The dopant's share past which rock salt is lower than wurtzite, against where it first appears in films: 33% off on 4 values (mark 25%). This missed our marks. It's 49% against 35 to 40% in AlScN, 37% against 58% in ZnMgO, and 19% against 30% in AlCrN.", "Other dopants weren't checked, nor the effects of vacancies or strain.", "VASP's r²SCAN+rVV10 differs by 1% on 7 energies (of 339 meV per formula unit on average).", "In undoped crystals, on 33 energies (of 350 meV per formula unit on average), the differences from the RPA are 3% for r²SCAN+rVV10, 5% for r²SCAN, 9% for PBEsol, 6% for LDA and 4% for HSE06.", "A doped cell's stress-free phases are searched twice, the second time harder. So a lower form may remain.", "Another quasi-random arrangement of the dopants changed 36 energies between phases by 5% on average, and 27 meV per formula unit at most."], "energy_over_the_wurtzite_phase_meV_per_formula_unit": {"layered hexagonal (held flat)": {"r²SCAN+rVV10": 331.2, "r²SCAN": 334.9, "PBEsol": 310.5, "LDA": 320.5, "HSE06": 340.4, "methods_agree_on_the_sign": "yes"}}, "lowest_of_these": {"r²SCAN+rVV10": "wurtzite", "r²SCAN": "wurtzite", "PBEsol": "wurtzite", "LDA": "wurtzite", "HSE06": "wurtzite"}, "changes": {"from": "GaN with Sc on 25% of the cation sites, as a (0001) film at 0% biaxial strain", "the layered hexagonal (held flat) phase's energy over the wurtzite phase's, in meV per formula unit": {"r²SCAN+rVV10": -53.9, "r²SCAN": -50.8, "PBEsol": -52.4, "LDA": -56.1, "HSE06": -51.8, "methods_agree_on_the_sign": "yes"}, "the wurtzite phase's gap, in eV": {"r²SCAN+rVV10": -0.16, "r²SCAN": -0.15, "PBEsol": -0.15, "LDA": -0.15, "HSE06": -0.17, "methods_agree_on_the_sign": "yes"}, "the wurtzite phase's last filled and first empty levels, in eV": {"HSE06": [0.1, -0.06]}}, "phases": {"wurtzite": {"search": "PET-MAD relaxed 17 starts, of which 17 kept this phase, and r²SCAN+rVV10 refined 1.", "r²SCAN+rVV10": {"a_A": 3.3, "c_A": 5.145, "c_over_a": 1.559, "mean_u": 0.3877, "least_and_most_buckling_of_a_column_A": [0.43, 0.63], "volume_per_cation_site_A3": 24.25, "by_element": {"Ga": {"coordination": 4.0, "bond_A": 1.963, "bader_charge_e": 1.65}, "Sc": {"coordination": 4.0, "bond_A": 2.085, "bader_charge_e": 1.9}, "N": {"coordination": 3.9, "bond_A": 1.987, "bader_charge_e": -1.71}}, "mean_stress_in_the_plane_GPa": 3.2}, "r²SCAN": {"a_A": 3.306, "c_A": 5.161}, "PBEsol": {"a_A": 3.301, "c_A": 5.149}, "LDA": {"a_A": 3.271, "c_A": 5.099}, "gap_eV": {"r²SCAN+rVV10": 2.67, "r²SCAN": 2.68, "PBEsol": 2.23, "LDA": 2.44, "HSE06": 3.49}}, "layered hexagonal (held flat)": {"r²SCAN+rVV10": {"a_A": 3.3, "c_A": 4.802, "c_over_a": 1.455, "mean_u": 0.5, "least_and_most_buckling_of_a_column_A": [0.0, 0.0], "volume_per_cation_site_A3": 22.64, "by_element": {"Ga": {"coordination": 3.2, "bond_A": 1.884, "bader_charge_e": 1.69}, "Sc": {"coordination": 4.1, "bond_A": 2.062, "bader_charge_e": 1.88}, "N": {"coordination": 3.3, "bond_A": 1.918, "bader_charge_e": -1.74}}, "mean_stress_in_the_plane_GPa": -14.9}, "r²SCAN": {"a_A": 3.306, "c_A": 4.845}, "PBEsol": {"a_A": 3.301, "c_A": 4.8}, "LDA": {"a_A": 3.271, "c_A": 4.744}, "gap_eV": {"r²SCAN+rVV10": 2.32, "r²SCAN": 2.29, "PBEsol": 1.86, "LDA": 2.1, "HSE06": 3.09}, "last_filled_and_first_empty_levels'_shifts_from_the_wurtzite_phase_eV": {"HSE06": [0.7, 0.29]}}}, "r²SCAN+rVV10_structure_of_the_wurtzite_phase": {"cell_A": [[9.899, 0.0, 0.0], [0.0, 11.43, 0.0], [0.0, 0.0, 10.289]], "fractional_positions": {"Ga": "0.9988 0.0035 0.0005; 0.1628 0.2513 0.0011; 0.9992 0.1639 0.2518; 0.1623 0.4132 0.2493; 0.9946 0.0007 0.5024; 0.1556 0.2528 0.5019; 0.9953 0.1689 0.7520; 0.1601 0.4168 0.7523; 0.9997 0.4991 0.0001; 0.0022 0.6696 0.2531; 0.1578 0.9177 0.2548; 0.9953 0.4985 0.5028; 0.1580 0.7519 0.5054; 0.9922 0.6647 0.7490; 0.1605 0.9197 0.7487; 0.3308 0.1725 0.2596; 0.5031 0.4102 0.2563; 0.5081 0.2483 0.5025; 0.3335 0.4974 0.0059; 0.5012 0.7485 0.9981; 0.5064 0.9199 0.2547; 0.5090 0.7506 0.5036; 0.5027 0.9142 0.7479; 0.8356 0.2484 0.0014; 0.6687 0.1618 0.2552; 0.6729 0.9979 0.5044; 0.8338 0.2497 0.5029; 0.6744 0.1652 0.7498; 0.8369 0.4170 0.7538; 0.6660 0.5016 0.9992; 0.8374 0.7489 0.0012; 0.8369 0.9186 0.2527; 0.6756 0.5013 0.5041; 0.8341 0.7503 0.5014; 0.6754 0.6704 0.7534; 0.8391 0.9153 0.7501", "Sc": "0.1574 0.7506 0.9916; 0.3299 0.0012 0.0060; 0.5015 0.2537 0.9994; 0.3329 0.9958 0.4838; 0.3283 0.1649 0.7379; 0.5047 0.4190 0.7409; 0.3314 0.6717 0.2457; 0.3286 0.4965 0.4874; 0.3332 0.6673 0.7423; 0.6722 0.9959 0.9933; 0.8353 0.4135 0.2445; 0.6687 0.6696 0.2438", "N": "0.9994 0.0024 0.1914; 0.1635 0.2482 0.1929; 0.9966 0.1643 0.4418; 0.1497 0.4119 0.4376; 0.9977 0.0048 0.6917; 0.1509 0.2556 0.6905; 0.9987 0.1685 0.9424; 0.1656 0.4171 0.9443; 0.0092 0.5071 0.1890; 0.1580 0.7579 0.1931; 0.9979 0.6640 0.4442; 0.1499 0.9123 0.4434; 0.9983 0.5006 0.6932; 0.1525 0.7543 0.6980; 0.9871 0.6574 0.9369; 0.1577 0.9246 0.9379; 0.3316 0.0028 0.2167; 0.5011 0.2451 0.2037; 0.3307 0.1796 0.4528; 0.5144 0.4131 0.4494; 0.3327 0.9873 0.6889; 0.5116 0.2430 0.6930; 0.3252 0.1721 0.9408; 0.4999 0.4268 0.9424; 0.3341 0.4887 0.2025; 0.5000 0.7624 0.1873; 0.3325 0.6783 0.4530; 0.5160 0.9119 0.4436; 0.3220 0.4938 0.6873; 0.5143 0.7512 0.6926; 0.3373 0.6615 0.9504; 0.4973 0.9090 0.9372; 0.6697 0.9995 0.1965; 0.8334 0.2383 0.1910; 0.6706 0.1630 0.4459; 0.8338 0.4145 0.4465; 0.6716 0.9986 0.6969; 0.8339 0.2521 0.6929; 0.6761 0.1698 0.9384; 0.8335 0.4150 0.9474; 0.6578 0.4950 0.1886; 0.8448 0.7564 0.1908; 0.6705 0.6649 0.4457; 0.8344 0.9155 0.4433; 0.6819 0.5081 0.6942; 0.8352 0.7529 0.6908; 0.6700 0.6682 0.9468; 0.8467 0.9098 0.9389"}}, "run_times": ["one phase's search with PET-MAD, and its r²SCAN+rVV10 relaxations in our DFT code, 2 runs (96 atoms): 131 to 198 s each on 4 vCPUs (AMD EPYC).", "one phase's r²SCAN+rVV10 relaxations in our DFT code as a clamped film, with starts and steps from PET-MAD (96 atoms): 121 s on 4 vCPUs (AMD EPYC).", "one route's r²SCAN+rVV10 relaxations and elastic bands in our DFT code, with starts and steps from PET-MAD (96 atoms): 700 s on 4 vCPUs (AMD EPYC).", "r²SCAN+rVV10 single points in our DFT code, with a search for lower electronic states and Bader charges (96 atoms): 408 s on 8 vCPUs (AMD EPYC).", "the phases, bands and saddle relaxed again in r²SCAN, in our DFT code, with steps from PET-MAD (96 atoms): 542 s on 8 vCPUs (AMD EPYC).", "r²SCAN single points in our DFT code, with a search for lower electronic states (96 atoms): 436 s on 8 vCPUs (Intel Xeon).", "the phases, bands and saddle relaxed again in PBEsol, in our DFT code, with steps from PET-MAD (96 atoms): 916 s on 8 vCPUs (Intel Xeon).", "PBEsol single points in our DFT code, with a search for lower electronic states (96 atoms): 80 s on 8 vCPUs (AMD EPYC).", "the phases, bands and saddle relaxed again in LDA, in our DFT code, with steps from PET-MAD (96 atoms): 417 s on 8 vCPUs (AMD EPYC).", "LDA single points in our DFT code, with a search for lower electronic states (96 atoms): 241 s on 8 vCPUs (Intel Xeon).", "HSE06 single points in our DFT code, with a search for lower electronic states (96 atoms): 2,363 s on 16 vCPUs (Intel Xeon)."]}